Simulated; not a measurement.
{"formula": "Ca3Zn2Ga2", "space_group": "Pbcm", "property": "Bader charges", "method": {"name": "r²SCAN, with Bader's analysis of the density", "program": "our DFT code", "known_error": "In our tests on over 100 crystals, our DFT code's and VASP's mean charges of an element differed by 0.01 e in the median, and by about 0.3 e at most, in perchlorates, where our DFT code's match a calculation with all the electrons."}, "notes": ["Sites are numbered by element in the order of the structure's list, and are given only where an element's atoms differ by 0.05 e or more.", "A Bader charge is not an oxidation state: in a salt it's usually smaller, and in an alloy it also counts how the atoms share the space.", "Our own script averages the atoms' charges, and gives any maximum of the density on a bond between two like atoms of a non-metal or metalloid to those atoms.", "Electrons between the atoms, as in an electride, count as an atom's unless the density has a maximum there."], "values": {"mean_charges_e": {"Ca": 1.32, "Zn": -0.68, "Ga": -1.3}, "charges_of_unlike_sites_e": {"Ga1": -1.03, "Ga2": -1.57}, "mean_basin_volumes_Å3": {"Ca": 15.8, "Zn": 25.0, "Ga": 33.2}}, "structure": {"cell": {"a": 5.821, "b": 8.178, "c": 13.766}, "sites": [["Ca", "4d", 0.1495, 0.2428, 0.25], ["Ca", "8e", 0.3756, 0.6151, 0.6059], ["Zn", "8e", 0.1222, 0.5352, 0.0895], ["Ga", "4c", 0.1357, 0.25, 0], ["Ga", "4d", 0.3366, 0.5945, 0.25]], "relaxed_in": "r²SCAN", "starting_structure": "a calculated one from the Alexandria database"}, "ground_state": {"method": "r²SCAN", "program": "our DFT code", "energy_above_hull_meV_per_atom": 37, "magnetic_order": "none"}, "run_times": {"this_property": ["Our DFT code, r²SCAN single point with Bader charges (28 atoms, 140 k-points): 44 s on 16 vCPUs (Intel Xeon)."]}}